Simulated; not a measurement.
{"formula": "LiBO2", "space_group": "I-42d", "property": "self-trapping of a carrier as a small polaron", "of": {"carrier": "electron"}, "method": {"name": "r²SCAN supercell at one k-point, searched from several distortions in PBEsol, with the carrier's self-interaction avoided by taking its energy from an orbital of the distorted, neutral cell and its forces from a run with a twentieth of it", "program": "VASP 6.6.1, with our DFT code for the permittivities", "known_error": "In 34 cases in oxides and halides, of which only three were free holes, it agreed with measurement on whether a carrier traps itself."}, "notes": ["A starting distortion around a single atom was calculated for Li and B, and for no other element.", "The remaining notes are on the crystal's structure and ground state.", "The measured crystal that matches it was made under high pressure, and may be only metastable at normal pressure.", "The gap in r²SCAN is typically 20 to 30% too narrow, by our tests."], "values": {"trapping_energy_eV": 0.0}, "structure": {"cell": {"a": 4.177, "c": 6.535}, "sites": [["Li", "4a", 0, 0, 0], ["B", "4b", 0, 0, 0.5], ["O", "8d", 0.3412, 0.25, 0.125]], "relaxed_in": "r²SCAN", "starting_structure": "a measured one from the Crystallography Open Database"}, "ground_state": {"method": "r²SCAN", "program": "our DFT code", "energy_above_hull_meV_per_atom": 0, "magnetic_order": "none"}, "notes_on_the_results": {"notes": ["The supercell has 128 atoms, and its images lie 10.6 Å apart. In that cell, at one mean-value k-point, away from Γ, VASP relaxed three starting distortions with PBEsol, in which none bound the electron, and then the likeliest of them with r²SCAN. In r²SCAN, at that k-point, the undistorted cell's lowest empty orbital is 50% on Li, 31% on B and 19% on O, counting only what lies within spheres about the atoms, which would miss much of it if it is s-like.", "No self-trapped electron was found. From the likeliest starting structure it spread too far to count as localised in both functionals, even when the forces that it exerts on the atoms were artificially increased. So the trapping energy is given as 0. A large polaron, wider than the cell, isn't ruled out."]}, "run_times": {"this_property": ["Our DFT code, r²SCAN single point (8 atoms, 144 k-points): 5 s on 4 vCPUs (AMD EPYC).", "Our DFT code, r²SCAN DFPT Γ-point phonons, permittivity and Born charges with their ground state (8 atoms, 144 k-points, further k-points of its own for the field's response): 16 s on 4 vCPUs (AMD EPYC)."]}}